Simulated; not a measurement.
{"formula": "Ba2NiIrIn4", "space_group": "Amm2", "property": "surface energy and work function", "of": {"face": "(1 0 0)", "terminations": ["half a plane of In, with BaNi at 1.50 Å beneath it as cut", "half a plane of In, with In at 0.90 Å and BaIr at 2.47 Å beneath it as cut"]}, "method": {"name": "r²SCAN on a slab", "program": "dft", "known_error": "In our r²SCAN tests, work functions were 0.2 eV too low on average and up to 0.7 (37 faces of 16 crystals), and five elements' mean surface energies within 21% of measurement; compounds' are untested."}, "notes": ["The slab has no spin, so any moment that Ni would take up at the face is left out.", "The surface stress is rough: in our test on one face of a metal, it went from 0.8 to 1.9 N/m with the mesh and the thickness.", "The cut leaves half of one plane on each side, and a face that ends in a whole plane can have very different values.", "The cut breaks 17.1 Ba–In (3.60 to 3.69 Å), 7.6 Ni–In (2.71 to 2.76 Å), 5.7 In–In (3.00 to 3.04 Å) and 1.9 Ir–In (2.79 Å) bonds per nm², for the two new faces together.", "The slab's two sides differ, so its energy and stress are their means, and any pair of numbers is in the order of the terminations.", "The slab is bare and stoichiometric. A learned potential (PET-OMat) chose its cut and starting positions, from which r²SCAN relaxed it, with its middle held. A reconstruction may have been missed, and no other thickness was tried.", "The values leave out spin–orbit coupling."], "structure": {"cell": {"a": 7.938, "b": 4.471, "c": 11.756}, "sites": [["Ba", "2a", 0, 0, 0], ["Ba", "2b", 0.5, 0, 0.0937], ["Ni", "2a", 0, 0, 0.2659], ["Ir", "2b", 0.5, 0, 0.826], ["In", "4c", 0.1887, 0, 0.7152], ["In", "4c", 0.3019, 0, 0.3734]], "relaxed_in": "r²SCAN", "starting_structure": "a calculated one from the Open Quantum Materials Database", "slab": {"atoms": 32, "thickness_A": 15.9, "surface_cell": {"a": 6.29, "b": 8.94, "gamma": 110.8}}}, "values": {"mean_surface_energy_J_per_m2": 0.86, "work_function_eV": [3.3, 4.13], "mean_tensile_surface_stress_averaged_over_directions_N_per_m": 0.5, "outer_atoms_move_out_from_slab_middle_A": [{"In": -0.2}, {"In": 0.0}]}, "ground_state": {"method": "r²SCAN", "program": "dft", "energy_above_hull_meV_per_atom": 52, "magnetic_order": "none"}, "notes_on_the_results": {"notes": ["Another cut of this face gives 0.82 J/m², as the mean of its two sides."]}, "run_times": {"this_property": ["The learned potential PET-OMat, first guess at the structure, which DFT may not use (8 atoms): 10 s on 4 vCPUs (AMD EPYC).", "The learned potential PET-OMat, screening and relaxations of candidate slabs, 3 runs (at most 112 atoms): from 24 s (1 face) to 3.1 min (13 faces) on 16 vCPUs, summing to 4.1 min.", "r²SCAN relaxation in a fixed cell, 5 runs (cell with vacuum): from 57 s (24 atoms, 45 k-points, 6 steps) to 3.1 min (40 atoms, 20 k-points, 7 steps) on 16 vCPUs, summing to 8.8 min.", "r²SCAN single point, 10 runs: from 32 s (8 atoms, 1,092 k-points) to 3.1 min (48 atoms, 49 k-points, cell with vacuum) on 16 vCPUs, summing to 12 min.", "Together these used 6.7 vCPU-hours.", "These runs were for 5 cuts of its faces together."]}}